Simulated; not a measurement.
{"formula": "SrBi2O6", "space_group": "P-31m", "property": "point defect", "of": {"defect": "O vacancy"}, "method": {"name": "DD-RSH-CAM supercell at one k-point, with the atoms held where r²SCAN left them after a search in PBEsol, and corrected for its size", "program": "VASP 6.6.1, with our DFT code for the band gap and the permittivities, and pydefect 0.10.1 for the correction", "known_error": "Seven anion vacancies' levels were 0.2 eV from measured ones on average."}, "notes": ["Charges from +2 to −2 were calculated, in a supercell of 54 atoms whose images lie 9.6 Å apart. There, at one mean-value k-point, away from Γ, VASP relaxed eleven defect structures with PBEsol, and then, with r²SCAN, the best at each charge that the defect held. A relaxation stops, often at its first step in the second functional, once it is predicted to gain under 4 meV more in the first or 8 meV in the second, and that gain is counted. One that runs out of steps may have up to 50 meV left. The size correction (after Kumagai and Oba) uses a static permittivity of 7.7 to 12.4 by axis.", "In our tests on nine oxides of Zn, Cd or main-group metals, DD-RSH-CAM's gap was always wider than the measured one, by 0.7 eV on average. So this gap may be too wide, and levels may lie nearer one edge or both than is given.", "The remaining notes are on the crystal's structure and ground state.", "The gap in r²SCAN is typically 20 to 30% too narrow, by our tests."], "caution": "Some of these results are doubtful; see the notes after them.", "structure": {"cell": {"a": 5.571, "c": 5.369}, "sites": [["Sr", "1a", 0, 0, 0], ["Bi", "2d", "1/3", "2/3", 0.5], ["O", "6k", 0.3706, 0, 0.2831]], "relaxed_in": "r²SCAN", "starting_structure": "a measured one from the Crystallography Open Database"}, "values": {"host_band_gap_eV": 4.07, "stable_charges": [2, 1, 0, -1], "transition_levels": [{"charges": "+2/+1", "above_valence_band_eV": 2.72, "below_conduction_band_eV": 1.35}, {"charges": "+1/0", "above_valence_band_eV": 3.2, "below_conduction_band_eV": 0.87}, {"charges": "0/-1", "above_valence_band_eV": 3.51, "below_conduction_band_eV": 0.57}]}, "ground_state": {"method": "r²SCAN", "program": "our DFT code", "energy_above_hull_meV_per_atom": 21, "magnetic_order": "none"}, "notes_on_the_results": {"notes": ["VASP then ran DD-RSH-CAM on five of the defect's structures and on the perfect cell, with the atoms held. Those are the states that were stable in r²SCAN or might become so, and the hybrid hasn't tested any other charge. The valence-band top is the perfect cell's highest level, moved by r²SCAN's step from its k-point to the true top, and the gap of 4.1 eV is DD-RSH-CAM's by our DFT code. These values leave out spin–orbit coupling, which widens the ground state's gap by 0.04 eV. DD-RSH-CAM's share of exact exchange falls from 100% at short range to 25% at long range, which is the inverse of the crystal's electronic permittivity, and is half way between at 0.4 Å.", "As the Fermi level rises through the gap, the defect's charge goes from +2 to +1, then 0, then −1. (+2/+1) lies 2.72 eV above the valence-band top and 1.35 eV below the conduction-band bottom. (+1/0) lies 3.20 eV above the valence-band top and 0.87 eV below the conduction-band bottom. (0/−1) lies 3.51 eV above the valence-band top and 0.57 eV below the conduction-band bottom.", "Counting from the valence-band top, the study from r²SCAN's energies, in HSE06's gap of 2.8 eV, has (+2/+1) at 1.65 eV; (+1/0) at 2.08 eV. That puts (+2/+1) 1.12 eV and (+1/0) 0.69 eV below HSE06's conduction-band bottom.", "At a charge of +2, its 2 nearest Bi (at first 2.11 Å away) move about 0.3 Å outwards, and its nearest Sr (at first 2.56 Å away) moves about 0.25 Å outwards. At a charge of +1, with one unpaired electron and 67% of the atoms' spin on three O, its 2 nearest Bi (at first 2.11 Å away) move about 0.15 Å outwards, and its nearest Sr (at first 2.56 Å away) moves about 0.2 Å outwards. At a charge of 0, its 2 nearest Bi (at first 2.11 Å away) move by under 0.05 Å on average, and its nearest Sr (at first 2.56 Å away) moves about 0.2 Å outwards. At a charge of −1, with one unpaired electron and 60% of the atoms' spin on two O, its 2 nearest Bi (at first 2.11 Å away) move by up to 0.1 Å outwards and 0.2 Å inwards, and its nearest Sr (at first 2.56 Å away) moves about 0.2 Å outwards.", "At a charge of −1, DD-RSH-CAM leaves a force of 1.0 eV/Å, net of any in the perfect cell, on an atom, so that state might gain up to some tenths of an eV by relaxing.", "The remaining notes are on the crystal's structure and ground state.", "Learned potentials relaxed some other structures of this formula and put them higher, and DFT didn't calculate them, so one may still be lower."]}, "run_times": {"this_property": ["Our DFT code, r²SCAN DFPT permittivity and Born charges with their ground state (9 atoms, 5×5×5 k-mesh, further k-points of its own for the field's response): 9 s on 16 vCPUs (AMD EPYC).", "Our DFT code, RPA@r²SCAN dielectric matrix at one q-point with its ground state (9 atoms, 3 k-points, 1,295 empty bands, 150 eV screening cutoff): 15 s on 16 vCPUs (AMD EPYC).", "Our DFT code, DD-RSH-CAM single point (9 atoms, 80 k-points): 16 s on 16 vCPUs (AMD EPYC).", "Our DFT code, DD-RSH-CAM's screened stand-in single point with band energies, 2 runs (9 atoms, 80 k-points, bands at 1 k-point): 23 to 29 s each on 16 vCPUs.", "Our DFT code, r²SCAN single point (9 atoms, 80 k-points): 3 s on 4 vCPUs (AMD EPYC 9R45).", "Our DFT code, HSE06 single point with band energies (9 atoms, 80 k-points, bands at 1 k-point): 21 s on 16 vCPUs (AMD EPYC).", "Our DFT code, r²SCAN single point with band energies (9 atoms, 150 k-points, bands at 4 k-points): 7 s on 4 vCPUs (AMD EPYC).", "Our DFT code, r²SCAN DFPT Γ-point phonons, permittivity and Born charges with their ground state (9 atoms, 5×5×5 k-mesh, further k-points of its own for the field's response): 19 s on 16 vCPUs (AMD EPYC).", "pydefect, finite-size charge corrections, 17 runs: 2 to 3 s each on 4 vCPUs, summing to 42 s.", "Its runs, timed or not, include those on the perfect crystal, and the semilocal search for the defect's structures."]}}